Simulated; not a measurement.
{"formula": "Ca4RuSn", "space_group": "C2/c", "property": "plasma frequency and Fermi velocity", "method": {"name": "r²SCAN", "program": "The DFT code and BoltzTraP2 26.3.1", "known_error": "In our tests on 28 metals, its plasma frequencies missed the measured ones by 13% in the median and were mostly too high, most of all in the magnets Fe and FeSn, at 1.7 and 2.6 times the measured."}, "notes": ["BoltzTraP2 interpolated the bands from 462 irreducible k-points. The sums over the Fermi surface are at 300 K, without spin–orbit coupling. The plasma frequency is Drude's, unscreened. All electrons are taken to have one mean free path λ, which isn't calculated. Correlations that make electrons heavier are left out.", "These are the figures of the magnetic order that is given, and can change much with that order.", "The remaining notes are on the crystal's structure and ground state.", "The magnetic orders were compared without spin–orbit coupling, which is strong on Ru, and can change which is lowest.", "r²SCAN can give a metal moments that are too large, or that the real one lacks, and can choose the wrong order."], "caution": "The crystal's structure or ground state is in some doubt; see the notes after the results.", "values": {"plasma_frequency_eV": 1.94, "rms_fermi_velocity_1e5_m_per_s": 2.86, "resistivity_times_mean_free_path_1e-16_ohm_m2": 41.0, "lowest_plasma_frequency_eV": 1.53, "highest_plasma_frequency_eV": 2.53, "resistivity_times_mean_free_path_along_best_axis_1e-16_ohm_m2": 26.2, "resistivity_times_mean_free_path_along_worst_axis_1e-16_ohm_m2": 62.5, "spin_polarisation_of_current_percent": 24}, "structure": {"cell": {"a": 9.194, "b": 14.344, "c": 5.675, "beta": 110.07}, "sites": [["Ca", "8f", 0.1183, 0.1683, 0.0626], ["Ca", "8f", 0.2044, 0.4331, 0.3462], ["Ru", "4e", 0, 0.002, 0.25], ["Sn", "4e", 0, 0.6353, 0.25]], "relaxed_in": "r²SCAN", "starting_structure": "a calculated one from the Alexandria database"}, "ground_state": {"method": "r²SCAN", "program": "dft", "energy_above_hull_meV_per_atom": 90, "magnetic_order": "ferromagnetic", "kind_of_order_is_decided_in_this_method": false}, "notes_on_the_results": {"notes": ["The plasma frequency is 2.53 eV at 8° from c, 1.60 along b and 1.53 at 8° from the normal to the bc plane, with a root mean square of 1.94.", "The resistivity times λ is 26.2 × 10⁻¹⁶ Ω m² at 9° from c, 52.6 along b and 62.5 at 9° from the normal to the bc plane, with a harmonic mean of 41.0.", "The mean plasma frequency is 1.52 eV for the majority spin and 1.20 eV for the minority spin, which add in squares. In these sums the two spins have 0.39 and 0.13 states per eV and atom, with root-mean-square velocities of 2.60 and 3.51 × 10⁵ m/s. With one relaxation time, the current's spin polarisation is 24%, in favour of the majority spin.", "The remaining notes are on the crystal's structure and ground state.", "In the search of magnetic orders, one start lost its moments as it relaxed, and ended about 29 meV per atom below the ground state that is given, in another structure. So the crystal has a lower form."]}, "run_times": {"this_property": ["r²SCAN single point with band energies, 5 runs (12 atoms, 324 k-points, spin-polarised): from 45 s (bands at 69 k-points) to 75 s (bands at 462 k-points) on 16 vCPUs, summing to 5.3 min.", "BoltzTraP2, band interpolation and Boltzmann transport, 3 runs (12 atoms): from 4 s (13 bands, 69 irreducible k-points) to 6 s (14 bands, 462 irreducible k-points) on 4 vCPUs (AMD EPYC), summing to 14 s.", "Together these used 86 vCPU-minutes."]}}